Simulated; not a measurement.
{"formula": "LaY2InC", "space_group": "P4/mmm", "property": "relaxed structure and formation energy", "method": {"name": "r²SCAN", "program": "dft", "known_error": "On alloys and other crystals with few anions or none in our tests, it missed measured formation enthalpies by 0.05 eV per atom and volumes by 1.5% on average. Its competing phases and elements may have used any of our builds. Put on one zero, their energies agreed within 0.13 meV per atom in nine of ten, but about one magnetic run in fifty ended in another state."}, "notes": ["A learned potential took the relaxation's first steps, and DFT finished it. No distortion of lower symmetry was looked for, except any that an order of spins or orbitals brings, so the crystal may be unstable against one.", "The hull is built from a list of measured and predicted phases of these elements, in the same method. Most of those were relaxed by a learned potential and then loosely by DFT, which in a few left the potential's cell as it was.", "In our tests the cohesive energies of 22 transition metals missed by 0.4 eV per atom on average, and a compound carries its elements' errors in proportion.", "Our list of phases has no other structure of this formula, so none was compared."], "caution": "Some of these results are doubtful; see the notes after them.", "values": {"formation_energy_eV_per_atom": -0.571, "energy_above_hull_meV_per_atom": 46, "cohesive_energy_eV_per_atom": 5.01, "band_gap_eV": 0.0, "states_at_fermi_level_per_eV_per_atom": 0.21, "unenhanced_sommerfeld_coefficient_mJ_per_K2_per_mol_of_atoms": 0.49, "density_g_per_cm3": 5.73, "volume_Å3_per_atom": 25.69, "magnetic_order": "none", "dimensions_of_bonding": 3, "is_polar": false, "nearest_neighbours_Å": {"Y–C": 2.48, "La–C": 2.6, "La–In": 3.51}, "neighbours": {"La": "2 C at 2.60 Å (180° apart), 4 In at 3.51 Å and 8 Y at 3.60 Å", "Y": "2 C at 2.48 Å (180° apart), 4 Y at 3.51 Å, 4 La at 3.60 Å and 4 In at 3.60 Å", "In": "4 La at 3.51 Å and 8 Y at 3.60 Å [cuboctahedron]", "C": "4 Y at 2.48 Å and 2 La at 2.60 Å [CY₄La₂ octahedron]"}, "lowest_mixture_of_other_formulas": [{"formula": "Y3InC", "space_group": "Pm-3m", "share_of_atoms": 0.667, "formation_energy_eV_per_atom": -0.691, "structure_is_from": "the Materials Project"}, {"formula": "La9In3C2", "space_group": "P-3m1", "share_of_atoms": 0.275, "formation_energy_eV_per_atom": -0.479, "structure_is_from": "Alexandria"}, {"formula": "La4C7", "space_group": "P2_1/c", "share_of_atoms": 0.043, "formation_energy_eV_per_atom": -0.325, "structure_is_by_analogy": true}, {"formula": "LaIn", "space_group": "I4/mmm", "share_of_atoms": 0.016, "formation_energy_eV_per_atom": -0.66, "structure_is_from": "our own calculations"}], "energy_above_that_mixture_meV_per_atom": 46}, "structure": {"cell": {"a": 4.97, "c": 5.2}, "sites": [["La", "1a", 0, 0, 0], ["Y", "2e", 0, 0.5, 0.5], ["In", "1c", 0.5, 0.5, 0], ["C", "1b", 0, 0, 0.5]], "relaxed_in": "r²SCAN", "before_relaxation": {"source": "a calculated one from the Alexandria database", "space_group": "P4/mmm", "cell": {"a": 4.981, "c": 5.18}, "sites": [["La", "1a", 0, 0, 0], ["Y", "2e", 0, 0.5, 0.5], ["In", "1c", 0.5, 0.5, 0], ["C", "1b", 0, 0, 0.5]]}}, "notes_on_the_results": {"notes": ["The states at the Fermi level are averaged over about 0.1 eV. Its bands overlap so little that this average may be what gives it most of them, so they and the Sommerfeld coefficient are only rough.", "The formation energy is relative to double hcp La, hcp Y (ferromagnetic in r²SCAN, unlike the real metal; the moments lower that metal by about 40 meV per Y atom), tetragonal In and graphite.", "No lower state came from starting with parallel spins.", "It has no gap, as the valence and conduction bands overlap, by at least 0.06 eV."]}, "run_times": {"relaxation_and_ground_state": ["The learned potential PET-MAD, first guess at the structure, which DFT may not use (5 atoms): 13 s on 4 vCPUs (AMD EPYC).", "r²SCAN single point, 5 runs (5 atoms): from 8 s (250 k-points, light settings) to 12 s (250 k-points, spin-polarised, light settings) on 4 vCPUs (AMD EPYC), summing to 53 s.", "r²SCAN relaxation (5 atoms, 288 k-points, 5 steps): 14 s on 4 vCPUs (AMD EPYC).", "r²SCAN single point with band energies, 2 runs (5 atoms, 320 k-points): 10 s (bands at 37 k-points) and 12 s (bands at 174 k-points) on 4 vCPUs (AMD EPYC).", "r²SCAN single point with band energies (5 atoms, 320 k-points, bands at 524 k-points): 8 s on 16 vCPUs (AMD EPYC).", "Together these used 8.9 vCPU-minutes."]}}